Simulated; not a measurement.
{"formula": "NaCdInF6", "space_group": "P4_2nm", "property": "relaxed structure and formation energy", "method": {"name": "r²SCAN", "program": "dft", "known_error": "On oxides and halides in our tests, it missed measured formation enthalpies by 0.07 eV per atom and volumes by 1% on average. Its competing phases and elements may have used any of our builds. Put on one zero, their energies agreed within 0.13 meV per atom in nine of ten, but about one magnetic run in fifty ended in another state."}, "notes": ["A learned potential took the relaxation's first steps, and DFT finished it. No distortion of lower symmetry was looked for, except any that an order of spins or orbitals brings, so the crystal may be unstable against one.", "The hull is built from a list of measured and predicted phases of these elements, in the same method. Most of those were relaxed by a learned potential and then loosely by DFT, which in a few left the potential's cell as it was.", "A label such as F1 counts that element's sites, in the structure's order.", "The formation energy is relative to bcc Na, hcp Cd, tetragonal In and F₂ molecules.", "Our list of phases has no other structure of this formula, so none was compared.", "The gap of a halide in r²SCAN is typically 25 to 35% too narrow, by our tests."], "values": {"formation_energy_eV_per_atom": -2.757, "energy_above_hull_meV_per_atom": 8, "cohesive_energy_eV_per_atom": 3.85, "band_gap_eV": 4.73, "gap_is_direct": false, "least_direct_gap_eV": 4.99, "density_g_per_cm3": 4.61, "volume_Å3_per_atom": 14.57, "magnetic_order": "none", "dimensions_of_bonding": 3, "is_polar": true, "nearest_neighbours_Å": {"In–F": 2.08, "Cd–F": 2.21, "Na–F": 2.24}, "neighbours": {"Na": "6 F (2 at 2.24, 2 at 2.29 and 2 at 2.31 Å) [NaF₆ octahedron, angles 73 to 103°]", "Cd": "6 F (2 at 2.21, 2 at 2.24 and 2 at 2.26 Å) [CdF₆ octahedron, angles 73 to 102°]", "In": "6 F (2 at 2.08 and 4 at 2.09 Å) [InF₆ octahedron, angles 80 to 99°]", "F1": "1 In at 2.09 Å, 1 Na at 2.24 Å and 1 Cd at 2.26 Å", "F2": "1 In at 2.09 Å, 1 Cd at 2.21 Å and 1 Na at 2.31 Å", "F3": "1 In at 2.08 Å, 1 Cd at 2.24 Å and 1 Na at 2.29 Å"}, "shortest_distances_of_other_pairs_Å": {"Na–Cd": 3.4, "Cd–In": 3.42, "Na–In": 3.43}, "lowest_mixture_of_other_formulas": [{"formula": "NaInF4", "space_group": "P2_1", "share_of_atoms": 0.667, "formation_energy_eV_per_atom": -2.9, "structure_is_from": "our own calculations"}, {"formula": "CdF2", "space_group": "Fm-3m", "share_of_atoms": 0.333, "formation_energy_eV_per_atom": -2.495, "structure_is_from": "the Materials Project"}], "energy_above_that_mixture_meV_per_atom": 8}, "structure": {"cell": {"a": 5.059, "c": 10.244}, "sites": [["Na", "2a", 0, 0, 0], ["Cd", "2a", 0, 0, 0.3319], ["In", "2a", 0, 0, 0.6656], ["F", "4c", 0.1872, 0.1872, 0.5091], ["F", "4c", 0.1916, 0.1916, 0.8191], ["F", "4c", 0.2089, 0.2089, 0.1694]], "relaxed_in": "r²SCAN", "before_relaxation": {"source": "a calculated one from the Alexandria database", "space_group": "P4_2nm", "cell": {"a": 5.147, "c": 10.427}, "sites": [["Na", "2a", 0, 0, 0], ["Cd", "2a", 0, 0, 0.3312], ["In", "2a", 0, 0, 0.6647], ["F", "4c", 0.1863, 0.1863, 0.5087], ["F", "4c", 0.1913, 0.1913, 0.8181], ["F", "4c", 0.2096, 0.2096, 0.1696]]}}, "notes_on_the_results": {"notes": ["Through its 6 F, Na shares edges with 1 Cd and 1 In, and corners with 4 Cd and 4 In. Through its 6 F, Cd shares edges with 1 Na and 1 In, and corners with 4 Na and 4 In. Through its 6 F, In shares edges with 1 Na and 1 Cd, and corners with 4 Na and 4 Cd.", "No moments survive from a start with parallel spins.", "The band gap is indirect, from a point near k = (0.24, 0.24, 0) to Γ. The least direct gap lies at Γ. Here k is in the reciprocal axes of the conventional cell."]}, "run_times": {"relaxation_and_ground_state": ["The learned potential PET-MAD, first guess at the structure, which DFT may not use (18 atoms): 21 s on 4 vCPUs (AMD EPYC).", "r²SCAN single point, 2 runs (18 atoms): 31 s (75 k-points, spin-polarised) and 32 s (144 k-points) on 4 vCPUs (Intel Xeon).", "r²SCAN relaxation (18 atoms, 75 k-points, 4 steps): 10 s on 16 vCPUs (AMD EPYC).", "r²SCAN single point with band energies (18 atoms, 75 k-points, bands at 44 k-points): 10 s on 16 vCPUs (AMD EPYC).", "r²SCAN single point with band energies (18 atoms, 75 k-points, bands at 10 k-points): 26 s on 4 vCPUs (Intel Xeon).", "Together these used 13 vCPU-minutes."]}}